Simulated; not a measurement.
{"material": "amorphous SiO₂/largely crystalline HfO₂ with an oxide layer of 75% Sr and 25% Mg", "family": "dipole layers between amorphous silica and largely crystalline hafnia", "design": {"dopant": "Mg", "codopant": "Sr", "share": 75}, "added_cations_1e14_per_cm2": {"Mg": 1.81, "Sr": 5.44}, "method": "Learned potentials made this structure. NEP89 quenched the two films, and PET-MAD relaxed them, and then, with every mass set to 25 u, melted the middle of the stack at 5000 K, held it at 3200 K for 4.5 ps, cooled it to 1400 K in 9 ps and then to 100 K, and relaxed it. r²SCAN at 500 eV (PAW, Γ point, dipole correction) then relaxed it for up to 12 steps, towards 0.12 eV/Å. Atoms tagged 0 stayed where the potentials put them, and those tagged 2 moved as one body. The undoped stacks' and crystalline oxides' values were calculated beforehand in the DFT code, with the same PAW files. A threshold shift is the vacuum step of a blank, which is the same stack with a layer of HfO₂, less this stack's.", "check_against_measurements": "This method missed its check: for six elements, differences between mean shifts were 0.32 V off, where 0.25 was allowed and predicting no change gives 0.44. That supports a large change's direction, and not its size. The other quantities are unchecked. Measured with Sr alone, in other stacks: the most negative of five caps of unknown dose (Kirsch et al., Applied Physics Letters, 2008), whose shifts were 0.25 to 0.6 V in size (Sivasubramani et al., VLSI Symposium 2007).", "limits": "There is no silicon channel, gate metal or fixed charge, and the layer was put at the interface by hand. The potentials have no explicit long-range electrostatics. PET-MAD's energies favour large dipoles more than r²SCAN's do, so it probably exaggerates differences between layers. The slab's free faces can set its gap. The melt's height is fixed by an assumed volume for each oxide, which the added thickness mostly repeats.", "note": "This is one small glass. Its step scatters from glass to glass by 0.6 to 1.2 V, depending on the layer, so only the mean of many is a prediction. A state's shares are as the DFT code divides it among the atoms, and another division would give other shares.", "zero_of_the_shifts": "The blank only adds HfO₂ to HfO₂, which should shift nothing, yet its vacuum step lies 0.26 ± 0.05 V from that of the stack with no layer, for an unknown cause. So the zero of these shifts is unsure by about that much, and those from the blank were mostly more negative than the measured ones.", "threshold_shift_of_all_cells_V": {"mean": -1.016, "standard_error": 0.078, "cells": 127, "mean_from_the_stack_with_no_layer": -0.744}, "r2SCAN": {"vacuum_step_hafnia_less_silica_eV": -0.316, "slab_gap_eV": 3.855, "highest_filled_state_shares": {"O": 0.95, "Si": 0.0, "Hf": 0.05, "Sr": 0.0, "Mg": 0.0}, "lowest_empty_state_shares": {"O": 0.58, "Si": 0.05, "Hf": 0.25, "Sr": 0.11, "Mg": 0.01}, "threshold_shift_V": -1.509, "largest_force_left_eV_per_angstrom": 0.119, "dopants": {"Mg": {"effective_coordination_number": 3.83, "oxygen_bond_angstrom": 1.956, "share_of_its_oxygens_on_Si": 0.88, "share_of_its_oxygens_on_Hf": 0.25}, "Sr": {"effective_coordination_number": 5.19, "oxygen_bond_angstrom": 2.551, "share_of_its_oxygens_on_Si": 0.52, "share_of_its_oxygens_on_Hf": 0.59}}, "Si_O_Si_bridges": 41, "oxygens_on_one_Si": 14, "O_O_bonds": 0}, "structure_from_the_learned_potentials": {"cell_angstrom": [10.5, 10.5, 29.0], "elements": "O Si O O O O O O Si Si O O O Si O O O Si O O Si O O O Si Si O Si Si Si Si O O O O O O Si Si O Si O Si O O O O O Si Si O O O Si O O O Si O O Si O Si O O Si Si O O O O O Hf O O O Hf O O O O O O O O O Hf O Hf O O O O O O O Hf O O O O O Hf O Hf O O O Hf O Hf Hf Hf O O O Hf O Hf Hf O O O Hf Hf O Hf O Hf O O Hf O O O Hf O Hf Hf Hf O Hf O O O O Sr O Mg O Mg Sr O Sr O Sr O O Sr Sr", "tags": "1100001100011111010100011011000110001000100101011100010010010101011010002121112222112222121221221112211112122222121211112112212221221111121221111111111111111111", "positions_angstrom": [[9.211, 3.278, 12.517], [0.786, 1.166, 9.47], [7.84, 9.416, 5.845], [8.157, 5.403, 7.634], [1.144, 0.239, 6.092], [3.814, 4.537, 5.832], [7.656, 6.732, 10.778], [6.656, 0.993, 9.919], [5.002, 1.686, 6.367], [2.759, 5.348, 6.795], [5.724, 2.92, 5.622], [3.726, 1.112, 11.902], [4.483, 9.912, 10.058], [3.237, 10.298, 11.041], [5.603, 7.554, 12.284], [3.59, 3.602, 12.397], [7.448, 3.324, 9.143], [10.144, 3.625, 11.246], [1.737, 1.59, 8.214], [2.854, 9.136, 12.109], [8.158, 5.497, 6.007], [0.932, 2.723, 5.894], [3.029, 6.828, 6.214], [9.45, 4.611, 10.105], [1.827, 7.772, 15.471], [9.995, 9.21, 8.897], [9.676, 8.498, 10.326], [2.35, 4.607, 12.715], [6.322, 9.556, 6.411], [4.019, 7.942, 6.829], [8.679, 4.283, 8.685], [5.28, 5.788, 10.187], [1.359, 9.231, 16.295], [1.177, 5.092, 6.694], [6.14, 9.698, 8.029], [0.122, 8.522, 5.849], [2.682, 6.147, 12.49], [4.744, 5.787, 8.691], [5.435, 4.437, 6.076], [9.903, 0.354, 8.947], [6.208, 6.27, 11.494], [5.652, 0.36, 5.751], [0.051, 3.935, 6.472], [6.501, 5.075, 12.46], [9.838, 3.474, 7.866], [5.026, 2.918, 10.33], [8.956, 8.503, 7.885], [2.099, 6.511, 16.445], [10.487, 10.24, 16.079], [6.141, 2.381, 9.283], [4.578, 7.365, 8.266], [5.369, 8.294, 5.997], [9.338, 4.465, 5.518], [8.196, 8.199, 11.128], [8.583, 6.984, 5.607], [2.973, 9.179, 6.738], [0.261, 2.327, 10.451], [1.333, 9.26, 6.696], [5.412, 1.902, 7.913], [1.792, 0.187, 10.342], [9.041, 8.372, 6.263], [7.084, 9.22, 10.551], [1.845, 1.586, 6.594], [8.607, 8.404, 12.66], [5.596, 4.886, 7.638], [4.684, 2.501, 11.881], [6.056, 10.029, 9.607], [3.397, 1.702, 6.185], [0.68, 7.494, 14.387], [3.217, 5.222, 8.378], [0.969, 8.95, 8.252], [6.674, 5.241, 5.377], [6.456, 7.791, 23.196], [1.981, 4.201, 14.288], [10.412, 6.053, 23.57], [8.906, 6.085, 19.999], [5.065, 7.259, 16.11], [9.114, 2.412, 19.973], [2.354, 9.549, 23.617], [5.159, 9.54, 23.566], [2.673, 4.294, 21.793], [10.453, 4.305, 21.606], [4.104, 9.726, 19.969], [4.07, 7.851, 17.747], [2.355, 6.043, 23.611], [7.928, 0.795, 21.805], [6.454, 0.792, 23.193], [7.6, 9.545, 23.623], [9.872, 4.271, 19.378], [10.459, 0.796, 21.61], [8.735, 4.226, 17.787], [10.405, 2.556, 23.56], [2.678, 0.794, 21.802], [7.952, 4.13, 15.132], [5.209, 7.786, 21.608], [7.931, 7.799, 21.812], [2.969, 9.474, 18.444], [3.864, 6.147, 19.944], [6.693, 9.964, 18.729], [5.202, 4.291, 21.6], [2.348, 2.548, 23.612], [7.128, 0.703, 16.006], [5.456, 0.928, 19.431], [9.526, 9.583, 19.962], [5.251, 1.427, 16.199], [10.461, 7.81, 21.617], [3.082, 4.395, 17.676], [7.925, 4.3, 21.8], [3.793, 6.043, 22.083], [7.596, 2.545, 23.611], [9.043, 6.049, 22.096], [1.205, 4.297, 23.19], [6.975, 4.068, 16.878], [5.208, 0.787, 21.605], [1.566, 8.133, 18.924], [5.158, 6.036, 23.562], [2.586, 6.248, 18.515], [0.467, 0.97, 15.185], [10.089, 7.655, 19.375], [3.483, 4.281, 15.69], [5.154, 2.544, 23.559], [8.855, 7.95, 17.854], [0.726, 5.765, 19.039], [1.211, 7.799, 23.2], [1.205, 0.798, 23.194], [3.073, 2.257, 16.224], [3.794, 9.544, 22.088], [7.601, 6.042, 23.621], [9.038, 2.549, 22.086], [6.696, 8.371, 15.826], [10.41, 9.557, 23.581], [3.789, 2.545, 22.082], [3.889, 2.296, 19.843], [5.333, 3.384, 15.657], [9.763, 0.239, 17.509], [7.844, 9.63, 17.107], [0.812, 2.888, 18.746], [6.451, 4.293, 23.188], [10.326, 0.886, 19.441], [9.047, 9.549, 22.1], [2.679, 7.796, 21.805], [2.691, 2.384, 18.265], [1.718, 0.541, 18.772], [6.11, 5.86, 17.201], [3.305, 8.237, 14.878], [4.204, 0.565, 17.78], [10.19, 3.201, 14.88], [6.161, 2.383, 18.054], [7.304, 3.624, 13.254], [4.794, 0.256, 14.743], [3.872, 7.544, 13.039], [6.812, 10.226, 13.623], [9.246, 9.413, 15.465], [6.182, 7.185, 19.519], [0.963, 4.412, 11.845], [2.612, 0.268, 14.185], [5.984, 2.2, 12.77], [4.472, 5.84, 14.912], [0.825, 7.586, 11.993], [8.728, 7.163, 14.812]]}, "structure_after_r2SCAN": {"cell_angstrom": [10.5, 10.5, 29.0], "elements": "O Si O O O O O O Si Si O O O Si O O O Si O O Si O O O Si Si O Si Si Si Si O O O O O O Si Si O Si O Si O O O O O Si Si O O O Si O O O Si O O Si O Si O O Si Si O O O O O Hf O O O Hf O O O O O O O O O Hf O Hf O O O O O O O Hf O O O O O Hf O Hf O O O Hf O Hf Hf Hf O O O Hf O Hf Hf O O O Hf Hf O Hf O Hf O O Hf O O O Hf O Hf Hf Hf O Hf O O O O Sr O Mg O Mg Sr O Sr O Sr O O Sr Sr", "tags": "1100001100011111010100011011000110001000100101011100010010010101011010002121112222112222121221221112211112122222121211112112212221221111121221111111111111111111", "positions_angstrom": [[9.304, 3.301, 12.493], [0.784, 1.157, 9.458], [7.84, 9.416, 5.845], [8.157, 5.403, 7.634], [1.144, 0.239, 6.092], [3.814, 4.537, 5.832], [7.597, 6.733, 10.519], [6.654, 1.008, 9.914], [5.002, 1.686, 6.367], [2.759, 5.348, 6.795], [5.724, 2.92, 5.622], [3.74, 1.112, 11.794], [4.501, 9.9, 9.99], [3.251, 10.286, 10.957], [5.675, 7.555, 12.18], [3.636, 3.57, 12.436], [7.448, 3.324, 9.143], [10.18, 3.632, 11.197], [1.737, 1.59, 8.214], [2.882, 9.1, 11.983], [8.158, 5.497, 6.007], [0.932, 2.723, 5.894], [3.029, 6.828, 6.214], [9.452, 4.626, 10.087], [1.853, 7.785, 15.203], [9.995, 9.21, 8.897], [9.684, 8.474, 10.293], [2.376, 4.614, 12.566], [6.322, 9.556, 6.411], [4.019, 7.942, 6.829], [8.679, 4.283, 8.685], [5.223, 5.748, 10.19], [1.374, 9.256, 15.986], [1.177, 5.092, 6.694], [6.14, 9.698, 8.029], [0.122, 8.522, 5.849], [2.78, 6.118, 12.256], [4.744, 5.787, 8.691], [5.435, 4.437, 6.076], [9.903, 0.354, 8.947], [6.246, 6.257, 11.396], [5.652, 0.36, 5.751], [0.051, 3.935, 6.472], [6.634, 5.078, 12.334], [9.838, 3.474, 7.866], [5.002, 2.945, 10.281], [8.956, 8.503, 7.885], [2.078, 6.526, 16.175], [10.499, 10.248, 15.732], [6.139, 2.391, 9.274], [4.578, 7.365, 8.266], [5.369, 8.294, 5.997], [9.338, 4.465, 5.518], [8.195, 8.125, 11.033], [8.583, 6.984, 5.607], [2.973, 9.179, 6.738], [0.253, 2.311, 10.422], [1.333, 9.26, 6.696], [5.412, 1.902, 7.913], [1.791, 0.166, 10.297], [9.041, 8.372, 6.263], [7.136, 9.259, 10.547], [1.845, 1.586, 6.594], [8.596, 8.197, 12.565], [5.596, 4.886, 7.638], [4.707, 2.485, 11.827], [6.08, 10.036, 9.599], [3.397, 1.702, 6.185], [0.725, 7.49, 14.113], [3.217, 5.222, 8.378], [0.969, 8.95, 8.252], [6.674, 5.241, 5.377], [6.5, 7.787, 22.822], [1.919, 4.291, 14.119], [10.456, 6.049, 23.195], [8.963, 6.087, 19.617], [5.128, 7.292, 15.788], [9.185, 2.412, 19.608], [2.398, 9.545, 23.242], [5.203, 9.536, 23.191], [2.716, 4.289, 21.418], [10.497, 4.3, 21.232], [4.136, 9.722, 19.6], [4.126, 7.841, 17.418], [2.398, 6.039, 23.236], [7.972, 0.79, 21.431], [6.498, 0.788, 22.818], [7.644, 9.541, 23.248], [9.948, 4.269, 19.032], [10.503, 0.792, 21.235], [8.831, 4.204, 17.43], [10.448, 2.552, 23.186], [2.722, 0.79, 21.427], [7.998, 4.221, 14.929], [5.253, 7.782, 21.233], [7.975, 7.794, 21.437], [3.016, 9.475, 18.071], [3.946, 6.136, 19.586], [6.714, 9.936, 18.385], [5.246, 4.286, 21.225], [2.392, 2.544, 23.237], [7.227, 0.723, 15.702], [5.486, 0.913, 19.092], [9.557, 9.577, 19.581], [5.353, 1.417, 15.87], [10.505, 7.806, 21.242], [3.162, 4.388, 17.327], [7.969, 4.296, 21.425], [3.836, 6.039, 21.708], [7.639, 2.541, 23.237], [9.087, 6.044, 21.721], [1.249, 4.293, 22.815], [6.999, 4.088, 16.634], [5.252, 0.783, 21.23], [1.637, 8.133, 18.596], [5.201, 6.032, 23.187], [2.646, 6.244, 18.186], [0.495, 0.994, 14.881], [10.164, 7.65, 19.017], [3.562, 4.259, 15.366], [5.197, 2.54, 23.184], [8.978, 7.939, 17.441], [0.797, 5.759, 18.715], [1.254, 7.794, 22.825], [1.249, 0.793, 22.82], [3.134, 2.244, 15.847], [3.838, 9.54, 21.714], [7.644, 6.038, 23.246], [9.082, 2.545, 21.712], [6.765, 8.391, 15.53], [10.454, 9.552, 23.206], [3.833, 2.54, 21.707], [3.926, 2.294, 19.476], [5.428, 3.388, 15.365], [9.796, 0.252, 17.163], [7.91, 9.634, 16.794], [0.851, 2.89, 18.293], [6.494, 4.289, 22.813], [10.381, 0.881, 19.083], [9.091, 9.545, 21.726], [2.723, 7.792, 21.43], [2.745, 2.367, 17.891], [1.766, 0.543, 18.424], [6.164, 5.894, 16.895], [3.345, 8.245, 14.667], [4.242, 0.576, 17.421], [10.223, 3.246, 14.987], [6.231, 2.36, 17.745], [7.379, 3.6, 13.13], [4.882, 0.161, 14.501], [3.912, 7.525, 12.86], [6.934, 10.084, 13.418], [9.269, 9.432, 15.1], [6.218, 7.219, 19.161], [1.04, 4.434, 11.638], [2.659, 0.28, 14.023], [6.031, 2.188, 12.667], [4.494, 5.866, 14.625], [0.893, 7.493, 11.782], [8.814, 7.04, 14.74]]}, "run_times": ["melt and quench of 2 cells with the learned potential PET-MAD, 64 runs (160 atoms): 2,063 to 6,401 s each on 4 vCPUs (AMD EPYC, Intel Xeon).", "r²SCAN relaxation, 127 runs (160 atoms): 87 to 799 s each on 16 vCPUs (AMD EPYC, Intel Xeon).", "HSE06 single point, 4 runs (160 atoms): 402 to 529 s each on 16 vCPUs (AMD EPYC)."]}